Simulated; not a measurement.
{"formula": "C5H5ON3", "space_group": "P-1", "property": "spin–orbit splittings at the band edges", "method": {"name": "r²SCAN with spin–orbit coupling", "program": "dft", "known_error": "In our tests on 11 semiconductors with no atom heavier than tellurium, r²SCAN's split-off energies were typically 5% under the measured ones (in Carrier and Wei, arXiv:cond-mat/0403409), while its gaps are usually too narrow, and its spin splittings have had only one test against measurement (Sakano et al., arXiv:1205.3005)."}, "notes": ["The bands, and so the gap, were made self-consistent with spin–orbit coupling, with no atom moved.", "The crystal has an inversion, which with time reversal keeps every level twofold, so no band's spins are split.", "Coordinates of k are in the reciprocal axes of the conventional cell.", "The remaining notes are on the crystal's structure and ground state.", "In a crystal of molecules, the gap in r²SCAN+rVV10 was typically 35 to 45% narrower than by G₀W₀ in our tests."], "values": {"r²SCAN_gap_without_the_coupling_eV": 2.51, "r²SCAN_gap_with_the_coupling_eV": 2.51, "valence_top_at": "zone-boundary point k = (0, 0, 0.5)", "conduction_bottom_at": "near k = (−0.01, 0.43, 0.22)", "valence_spin_splitting_meV": 0, "valence_spin_splitting_coefficient_α_eV_Å": 0, "conduction_spin_splitting_meV": 0, "conduction_spin_splitting_coefficient_α_eV_Å": 0}, "structure": {"cell": {"a": 5.027, "b": 5.658, "c": 9.717, "alpha": 97.32, "beta": 99.52, "gamma": 106.59}, "sites": [["C", "2i", 0.0115, 0.389, 0.2233], ["C", "2i", 0.0761, 0.4188, 0.7147], ["C", "2i", 0.2138, 0.4411, 0.1256], ["C", "2i", 0.2624, 0.8849, 0.6659], ["C", "2i", 0.3517, 0.6928, 0.6045], ["H", "2i", 0.0003, 0.231, 0.7371], ["H", "2i", 0.2044, 0.0768, 0.0966], ["H", "2i", 0.3391, 0.0745, 0.6461], ["H", "2i", 0.4255, 0.2701, 0.0039], ["H", "2i", 0.5022, 0.7268, 0.5352], ["O", "2i", 0.3048, 0.657, 0.1016], ["N", "2i", 0.08, 0.8441, 0.7515], ["N", "2i", 0.2577, 0.4593, 0.6278], ["N", "2i", 0.2847, 0.2461, 0.0702]], "relaxed_in": "r²SCAN+rVV10", "starting_structure": "a measured one from the Crystallography Open Database"}, "ground_state": {"method": "r²SCAN+rVV10", "program": "dft", "energy_above_hull_meV_per_atom": 203, "magnetic_order": "none"}, "notes_on_the_results": {"notes": ["Without the coupling, neither edge is a threefold level that lies clear of the other bands, so no split-off energy is given."]}, "run_times": {"this_property": ["r²SCAN single point (28 atoms, 40 k-points): 13 s on 4 vCPUs (AMD EPYC).", "r²SCAN single point (28 atoms, 168 k-points): 10 s on 16 vCPUs (AMD EPYC).", "r²SCAN single point with band energies, 2 runs (28 atoms, 40 k-points): 8 s (bands at 138 k-points) and 8 s (bands at 52 k-points) on 16 vCPUs (AMD EPYC).", "r²SCAN+SOC single point with band energies (28 atoms, 40 k-points, with a search for the band edges over many further k-points): 11 s on 16 vCPUs (AMD EPYC).", "Together these used 11 vCPU-minutes."]}}